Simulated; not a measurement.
{"fragment": "cyclo[CH2CH2CH2CH2CH]", "formula": "C5H9", "face": "ε-TaN(10-11)", "about": "Part of a network of reactions for the thermal atomic layer deposition of TaN on itself. The slab was cut from the crystal at rev-vdW-DF2's lattice (a = 5.210, c = 2.913 Å), and is 9.2 Å thick, with its lowest 58% of atoms held and N outermost. In rev-vdW-DF2 it had the lowest surface energy of 12 endings with the film's own formula, of 4 low-index faces that aren't polar, each in its smallest cell. In rev-vdW-DF2's tests of this slab with Cl, CO and an adatom, a finer k-mesh than the energies' moved an energy of adsorption by up to 0.02 eV (0.7%), a wider cell (where the site was the same) by 0.006 eV (0.3%), and more held layers by 0.03 eV (1.1%), where the percentages are of those energies' mean size. Vibrations are taken on a rigid slab, so by the reduced mass the stretch of a bond to one of its N, other than H's, can be a quarter or more too low. The film is taken to be this form of the crystal, though it may grow in another, or be amorphous.", "method": "Plane-wave PAW DFT. rev-vdW-DF2 made the structures and vibrations, from starts that learned potentials proposed, and r²SCAN+rVV10, optB88-vdW and RPBE are single points on those structures. optB88-vdW is close kin to rev-vdW-DF2, so their agreement shows little, and RPBE has no dispersion, so it binds large fragments too weakly. A star marks what is adsorbed. Each fragment is alone in its cell on a clean face, where a film that grows is crowded and rough. Energies are electronic, with no zero-point energy unless they say so. The slab is Ta48N48, with its lowest 56 atoms held, in a cell of 1.12 nm² by 27.5 Å, with a dipole correction. Its k-mesh is 2×2 shifted for structures and 3×3 shifted for energies, which are extrapolated from a Gaussian smearing of 0.2 eV. Each energy had a search for lower electronic states. rev-vdW-DF2's also tested for a magnet, and the other methods have spin only where it found one. Free molecules and solids were relaxed in rev-vdW-DF2 too, in cells and meshes of their own, and each method has one cutoff for them and the slab. Atoms count as bonded within 1.22 times the sum of their covalent radii plus 0.1 Å, and hollows of different stacking aren't told apart. Wavenumbers are with the slab held still, so by the reduced mass the stretch of a bond to one of its atoms is too low, by up to about half where that atom is much the lighter.", "search": "The learned potential PET-MAD relaxed 112 starts, which were made by docking it at random sites. It then tried 96 changes to the lowest. Another learned potential relaxed 144 more starts. DFT relaxed 5 of the proposed structures.", "known_errors": ["Against 9 binding energies of H, O and small molecules on Ru, Rh and Ir, derived from measurements, the mean absolute error was 0.33 eV (29% of the mean size) in rev-vdW-DF2, 0.49 (43%) in r²SCAN+rVV10, 0.33 (29%) in optB88-vdW and 0.29 (25%) in RPBE. In rev-vdW-DF2, all of them were too strong. RPBE's error is mostly that of NH₃ and two alkanes, which it binds too weakly or not at all. In rev-vdW-DF2, 7 differences between them of over 0.2 eV (0.61 on average) were 25% off, and 100% had the right sign. So rev-vdW-DF2 missed our pass mark (0.2 eV and 25%, with differences under 50% off and 85% right in sign). Trends between faces are barely tested. No measured case had a halogen, a precursor or a large ligand, or was on Mo or a compound.", "A random 75 early fragments were searched again, about three times as hard and from another seed. In rev-vdW-DF2 that found a state over 0.1 eV lower (3% of a mean formation energy) in 6 of them, by at most 0.8 eV. The larger ones among them had had about 50 to 65 starts on PET-MAD, where later ones have 112."], "first_starts_that_became_something_else_on_PET-MAD": {"cyclo[CH2CH2CH2CHCH]* + H*": 4}, "formation_energy_eV": {"reaction": "5 CH4(g) → cyclo[CH2CH2CH2CH2CH]* + 5.5 H2(g)", "rev-vdW-DF2": 2.58, "r²SCAN+rVV10": 2.88, "optB88-vdW": 2.57, "RPBE": 4.4, "range": "1.83 eV, 59% of their mean size (0.31 eV without RPBE)", "signs": "agree"}, "in_rev-vdW-DF2": {"bonded": "C to 2 Ta; C to 1 Ta; H to 1 Ta", "bonds_to_the_slab_Å": {"C1–Ta(s)": [2.31, 2.62], "C3–Ta(s)": [2.48], "H4–Ta(s)": [2.03]}, "own_bonds_Å": {"C1–C3": 1.55, "C3–H4": 1.16, "C3–C6": 1.54, "C6–C9": 1.53, "C1–C12": 1.55, "C9–C12": 1.53}, "bader_charge_e": -0.47, "bader_charges_e": {"C1": -0.45, "C3": -0.08, "C6": 0.06, "C9": 0.04, "C12": 0.05}, "work_function_eV": {"clean": 4.28, "with_it": 3.66}, "d_band_centre_of_the_bonded_atoms_when_clean_eV": 0.93, "largest_move_of_a_slab_atom_Å": 0.08, "wavenumbers_cm-1": "67 80 93 152 232 245 291 411 553 617 798 814 839 861 901 918 994 1011 1014 1030 1131 1161 1176 1203 1235 1269 1293 1303 1316 1430 1436 1448 1523 2348 2874 2902 2942 2944 2955 2965 2994 3005", "poses_and_their_eV_above_it_on_the_structures_mesh": [["C to 2 Ta; C to 1 Ta; H to 1 Ta", 0.0], ["C to 1 Ta (×2); H to 1 Ta", 0.19], ["C to 1 Ta (×2); H to 1 Ta", 0.27], ["C to 1 Ta (×2); H to 1 Ta", 0.32]], "structure_Å": "C1 0.00 0.00 1.08; H2 -0.32 -1.06 1.03; C3 -1.15 0.76 1.79; H4 -1.38 1.82 1.38; H5 -2.13 0.25 1.75; C6 -0.65 1.04 3.22; H7 -0.87 0.15 3.84; H8 -1.15 1.91 3.68; C9 0.86 1.22 3.04; H10 1.07 2.21 2.62; H11 1.42 1.12 3.98; C12 1.23 0.15 2.01; H13 2.16 0.42 1.48; H14 1.43 -0.82 2.49; Ta(s) 0.61 -1.10 -1.21; Ta(s) -0.64 1.56 -0.49"}, "run_times": ["a search for a fragment's poses with the learned potential PET-MAD (110 atoms): 938 s on 16 vCPUs (AMD EPYC).", "relaxations with a learned potential, and not DFT (110 atoms): 31 s on one shared H100.", "rev-vdW-DF2 relaxation of a slab, 6 runs (96 to 110 atoms): 72 to 465 s each on 16 vCPUs (AMD EPYC).", "rev-vdW-DF2 single point on a slab, with a search for lower electronic states, 3 runs (96 to 110 atoms): 88 to 1,143 s each on 16 vCPUs (AMD EPYC, Intel Xeon).", "r²SCAN+rVV10 single point on a slab, with a search for lower electronic states, 2 runs (96 to 110 atoms): 280 to 646 s each on 16 vCPUs (AMD EPYC, Intel Xeon).", "optB88-vdW single point on a slab, with a search for lower electronic states, 2 runs (96 to 110 atoms): 127 to 190 s each on 16 vCPUs (Intel Xeon).", "RPBE single point on a slab, with a search for lower electronic states, 2 runs (96 to 110 atoms): 103 to 161 s each on 16 vCPUs (Intel Xeon).", "rev-vdW-DF2 force constants of an adsorbate by finite differences in the DFT code, 3 runs (110 atoms): 1,055 to 3,309 s each on 16 vCPUs (AMD EPYC, Intel Xeon)."]}